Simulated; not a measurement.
{"formula": "Bi4Si3O12", "space_group": "I-43d", "property": "the electronic and static permittivities, Born charges and optical vibrations at Γ", "method": {"name": "the dielectric response, starting from the crystal as relaxed in LDA", "program": "our DFT code", "run_in": "LDA", "as_run": ["Our DFT code calculated the response to a field and the vibrations at Γ by perturbation theory in LDA, for the relaxed crystal."], "by_quantity": ["birefringence: LDA, of the electrons alone, at long wavelengths; in size", "refractive index: LDA, of the electrons alone, at long wavelengths"], "in_general": "Perturbation theory gives the electronic permittivity and, except in most magnets, the Born charges. Where it can't take the ground state's functional, another stands in. Harmonic vibrations give the ions' part. Against measurements, r²SCAN's electronic permittivity was typically 5% off (HSE06's 2%), at worst 31% high or 66% low, and the top frequency 3%. Across 120 crystals, r²SCAN's static permittivity was typically 4% off below 20, and 21% above. Our DFT code gives the electrons' response and force constants. A repeat uses VASP. Our own scripts take slopes where runs give only forces or Berry phases, impose symmetry and sum rules, find the modes, and apply Gonze and Lee's formulas."}, "notes": ["Our DFT code calculated the response to a field and the vibrations at Γ by perturbation theory in LDA, for the relaxed crystal."], "values": {"electronic_permittivity": 4.34, "static_permittivity": 16.1, "refractive_index": 2.083, "birefringence": 0, "lowest_optical_vibration_at_Γ_in_cm⁻¹": 53, "highest_vibration_at_Γ_without_the_longitudinal_shift_in_cm⁻¹": 974, "highest_vibration_at_Γ_with_the_longitudinal_shift_in_cm⁻¹": 986}, "structure": {"cell": {"a": 10.153}, "sites": [["Bi", "16c", 0.0803, 0.0803, 0.0803], ["Si", "12a", 0.375, 0, 0.25], ["O", "48e", 0.0381, 0.1199, 0.6888]], "relaxed_in": "LDA", "starting_structure": "a measured one from the Crystallography Open Database"}, "notes_on_the_results": {"notes": ["Electronic permittivity ε∞, with the ions held: 4.34. Well below the gap and above the vibrations, the mean gives a refractive index of 2.083.", "Born charges in e, as means over directions: Bi +4.33 (principal values +3.67, +4.67 and +4.67), Si +3.63 (principal values +3.10, +3.89 and +3.89), O −2.35 (principal values −3.41, −2.46 and −1.18).", "Static permittivity, with the ions free and the cell held: 16.1. Of the 11.7 that the ions add to the mean, 7.12 comes from the vibration at 174 cm⁻¹ (kinetic energy 65% O, 20% Bi and 15% Si) and 1.38 from that at 207 cm⁻¹ (87% O and 10% Si). The lowest vibration that adds 0.1 or more is at 69 cm⁻¹ (91% Bi), and adds 0.68. The polar vibrations' mean frequency, weighted by what each adds and taken over inverse squares, is 165 cm⁻¹.", "Optical vibrations at Γ, without the longitudinal shift, run from 53 to 974 cm⁻¹, and number 111. The lowest one's kinetic energy is 82% Bi and 17% O, and the highest one's 62% O and 38% Si. With the field that a long polar wave brings, the highest frequency in any direction is 986 cm⁻¹."]}, "run_times": {"this_calculation": ["Our DFT code, LDA DFPT Γ-point phonons, permittivity and Born charges with their ground state (38 atoms, 3×3×3 k-mesh): 4.1 min on 16 vCPUs (AMD EPYC)."]}}